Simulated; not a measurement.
{"formula": "Au3GaSn2", "space_group": "I4/mmm", "property": "Bader charges", "method": {"name": "r²SCAN, with Bader's analysis of the density", "program": "our DFT code", "known_error": "In our tests on over 100 crystals, our DFT code's and VASP's mean charges of an element differed by 0.01 e in the median, and by about 0.3 e at most, in perchlorates, where our DFT code's match a calculation with all the electrons."}, "notes": ["Sites are numbered by element in the order of the structure's list, and are given only where an element's atoms differ by 0.05 e or more.", "A Bader charge is not an oxidation state: in a salt it's usually smaller, and in an alloy it also counts how the atoms share the space.", "Our own script averages the atoms' charges, and gives any maximum of the density on a bond between two like atoms of a non-metal or metalloid to those atoms.", "Electrons between the atoms, as in an electride, count as an atom's unless the density has a maximum there.", "The values leave out spin–orbit coupling."], "structure": {"cell": {"a": 3.986, "c": 16.531}, "sites": [["Au", "2a", 0, 0, 0], ["Au", "4e", 0, 0, 0.3421], ["Ga", "2b", 0, 0, 0.5], ["Sn", "4e", 0, 0, 0.1689]], "relaxed_in": "r²SCAN", "starting_structure": "a calculated one from the Alexandria database"}, "values": {"mean_charges_e": {"Au": -0.74, "Ga": 0.64, "Sn": 0.79}, "charges_of_unlike_sites_e": {"Au1": -0.67, "Au2": -0.78}, "mean_basin_volumes_Å3": {"Au": 25.3, "Ga": 15.6, "Sn": 20.0}}, "ground_state": {"method": "r²SCAN", "program": "our DFT code", "energy_above_hull_meV_per_atom": 85, "magnetic_order": "none"}, "run_times": {"this_property": ["Our DFT code, r²SCAN single point with Bader charges (6 atoms, 675 k-points): 16 s on 4 vCPUs (Intel Xeon)."]}}